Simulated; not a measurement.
{"formula": "CaYMg14", "space_group": "P-6m2", "property": "Bader charges", "method": {"name": "r²SCAN, with Bader's analysis of the density", "program": "our DFT code", "known_error": "In our tests on over 100 crystals, our DFT code's and VASP's mean charges of an element differed by 0.01 e in the median, and by about 0.3 e at most, in perchlorates, where our DFT code's match a calculation with all the electrons."}, "notes": ["A Bader charge is not an oxidation state: in a salt it's usually smaller, and in an alloy it also counts how the atoms share the space.", "Our own script averages the atoms' charges, and gives any maximum of the density on a bond between two like atoms of a non-metal or metalloid to those atoms.", "Electrons between the atoms, as in an electride, count as an atom's unless the density has a maximum there."], "caution": "Some of these results are doubtful; see the notes after them.", "structure": {"cell": {"a": 6.617, "c": 10.355}, "sites": [["Ca", "1a", 0, 0, 0], ["Y", "1b", 0, 0, 0.5], ["Mg", "2h", "1/3", "2/3", 0.2522], ["Mg", "3j", 0.503, 0.497, 0], ["Mg", "3k", 0.5044, 0.4956, 0.5], ["Mg", "6n", 0.8291, 0.1709, 0.2524]], "relaxed_in": "r²SCAN", "starting_structure": "a calculated one from the Alexandria database"}, "values": {"mean_charges_e": {"Ca": 1.15, "Y": null, "Mg": null}, "mean_basin_volumes_Å3": {"Ca": 16.4, "Y": 24.0, "Mg": 23.5}, "electrons_outside_the_atoms_per_formula_unit": null}, "ground_state": {"method": "r²SCAN", "program": "our DFT code", "energy_above_hull_meV_per_atom": 56, "magnetic_order": "none"}, "notes_on_the_results": {"notes": ["The density has maxima away from the nuclei, whose 2.37 electrons per formula unit belong to no atom.", "Some are so faint that a small change of the density could remove them. Y has +0.83 e with them and about +0.04 without and Mg has +0.03 e with them and about −0.09 without, so these charges are not settled.", "The basins leave out 6% of the cell, where the density is under 0.001 electrons per bohr³ or belongs to no atom.", "The remaining notes are on the crystal's structure and ground state.", "Learned potentials relaxed some other structures of this formula and put them higher, and DFT didn't calculate them, so one may still be lower."]}, "run_times": {"this_property": ["Our DFT code, r²SCAN single point with Bader charges (16 atoms, 700 k-points): 25 s on 16 vCPUs (AMD EPYC)."]}}